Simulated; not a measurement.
{"formula": "NaSrBi", "space_group": "P-62m", "property": "Bader charges", "method": {"name": "r²SCAN+rVV10, with Bader's analysis of the density", "program": "our DFT code", "known_error": "In our tests on over 100 crystals, our DFT code's and VASP's mean charges of an element differed by 0.01 e in the median, and by about 0.3 e at most, in perchlorates, where our DFT code's match a calculation with all the electrons."}, "notes": ["Sites are numbered by element in the order of the structure's list, and are given only where an element's atoms differ by 0.05 e or more.", "A Bader charge is not an oxidation state: in a salt it's usually smaller, and in an alloy it also counts how the atoms share the space.", "Our own script averages the atoms' charges, and gives any maximum of the density on a bond between two like atoms of a non-metal or metalloid to those atoms.", "The values leave out spin–orbit coupling.", "The remaining notes are on the crystal's structure and ground state.", "The ground state's two gaps alone don't show whether spin–orbit coupling has inverted the bands.", "Without spin–orbit coupling, the gap in r²SCAN+rVV10 of a compound of Pb, Bi or Po can be far wider than the real one, as it is in PbTe and Bi₂Te₃.", "With spin–orbit coupling a gap in r²SCAN+rVV10 is usually too narrow, unless the bands are inverted, so it needn't be nearer the real one than the gap without."], "structure": {"cell": {"a": 8.338, "c": 4.93}, "sites": [["Na", "3f", 0.2409, 0, 0], ["Sr", "3g", 0.5816, 0, 0.5], ["Bi", "1b", 0, 0, 0.5], ["Bi", "2c", "1/3", "2/3", 0]], "relaxed_in": "r²SCAN+rVV10", "starting_structure": "a calculated one, made by putting other elements into a structure from the Materials Project or the Crystallography Open Database and relaxing it with the learned potential PET-OMat"}, "values": {"mean_charges_e": {"Na": 0.77, "Sr": 1.37, "Bi": -2.13}, "charges_of_unlike_sites_e": {"Bi1": -2.17, "Bi2": -2.12}, "mean_basin_volumes_Å3": {"Na": 10.7, "Sr": 23.6, "Bi": 64.7}}, "ground_state": {"method": "r²SCAN+rVV10", "program": "our DFT code", "energy_above_hull_meV_per_atom": 0, "magnetic_order": "none"}, "run_times": {"this_property": ["Our DFT code, r²SCAN+rVV10 single point with Bader charges (9 atoms, 200 k-points): 21 s on 4 vCPUs (AMD EPYC)."]}}